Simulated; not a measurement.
{"formula": "BaInOsO6", "space_group": "P312", "property": "orbital make-up of the electronic states", "method": {"name": "r²SCAN, with Löwdin's projections of the states", "program": "our DFT code", "known_error": "In our tests on 61 crystals, our DFT code and VASP agreed within 0.05 eV on a centre and 1 point on a share nine times in ten, but another choice of orbitals often changes a share by 10 to 60% of itself, and typically moves a centre by 0.1 eV, or by 0.3 for an early metal's d and 0.7 for a metal's p."}, "notes": ["Our DFT code projects the states on free atoms' orbitals, made orthogonal by Löwdin's method, and our own script averages over energy, so counts and shares are approximate.", "A shell's centre is the mean energy of the middle 80% of its filled states, over all its element's atoms, and its marks are the means around their 10% and 90% points. Its count includes its share of the bonds, so a formally empty shell has one too.", "What a shell has below the lowest energy that is counted, as in the 2s bands of N, O and F, is left out, so its count can be short.", "Energies are from the valence-band top, and states are counted down to −12 eV, or −17 for Ba 5p and In 5s. A shell may have gaps between its marks, so its centre is a mean and needn't be a level. Weight in a distant band can pull a mark far out, and the centre too.", "The shares of the highest filled and the lowest empty state are means over any states that are degenerate with them. Those within 0.3 eV can differ, since a flatter band nearby can outweigh that state.", "The rest of the states lies in shells that aren't named, such as most elements' outer s, or in no orbital, as between the atoms. Most metals' empty p shells aren't projected on, so their neighbours' counts and shares take in part of that weight.", "The empty d shell of Ba is projected on for the shares, and not for the counts.", "The d shell of Ba is wide enough to take in part of the neighbours' states, so its weight in the filled states can be too high.", "These states are calculated without spin–orbit coupling, which would split Ba 5p, In 5p and Os 5d.", "The remaining notes are on the crystal's structure and ground state.", "The magnetic orders were compared without spin–orbit coupling, which is strong on Os, and can change which is lowest.", "r²SCAN can choose the wrong magnetic order, or give one to a crystal that really has none."], "caution": "The crystal's structure or ground state is in some doubt; see the notes after the results.", "values": {"filled_shells": {"Ba 5p": {"electrons_per_atom": 5.9, "centre_eV": -11.81, "lower_mark_eV": -11.9, "upper_mark_eV": -11.1}, "In 5s": {"electrons_per_atom": 0.5, "centre_eV": -5.72, "lower_mark_eV": -7.5, "upper_mark_eV": -2.9}, "In 5p": {"electrons_per_atom": 0.6, "centre_eV": -4.68, "lower_mark_eV": -7.1, "upper_mark_eV": -2.5}, "Os 5d": {"electrons_per_atom": 4.8, "centre_eV": -6.25, "lower_mark_eV": -7.2, "upper_mark_eV": -2.2}, "O 2p": {"electrons_per_atom": 4.9, "centre_eV": -3.57, "lower_mark_eV": -6.7, "upper_mark_eV": -1.7}}, "shares_within_0.3_eV_of_the_valence_band_top_percent": {"O 2p": 48, "Os 5d": 43, "Ba 5d": 3, "In 5s": 2, "In 5p": 1, "the rest": 3}, "shares_within_0.3_eV_of_the_conduction_band_bottom_percent": {"Os 5d": 46, "O 2p": 44, "Ba 5d": 3, "In 5p": 2, "In 5s": 1, "the rest": 3}, "shares_of_the_highest_filled_state_percent": {"O 2p": 52, "Os 5d": 42, "Ba 5d": 2, "In 5p": 1, "In 5s": 1, "the rest": 2}, "shares_of_the_lowest_empty_state_percent": {"Os 5d": 48, "O 2p": 39, "Ba 5d": 4, "In 5s": 3, "In 5p": 2, "the rest": 4}}, "structure": {"cell": {"a": 5.49, "c": 5.488}, "sites": [["Ba", "1a", 0, 0, 0], ["In", "1d", "1/3", "2/3", 0.5], ["Os", "1f", "2/3", "1/3", 0.5], ["O", "6l", 0.4125, 0.0352, 0.7004]], "relaxed_in": "r²SCAN", "starting_structure": "a calculated one from the Alexandria database"}, "ground_state": {"method": "r²SCAN", "program": "our DFT code", "energy_above_hull_meV_per_atom": 75, "magnetic_order": "antiferromagnetic"}, "notes_on_the_results": {"notes": ["The highest energy at which Ba 5p holds most of the states is −11.67 eV, and the next band begins 4.00 eV above that.", "The remaining notes are on the crystal's structure and ground state.", "In its magnetic order, a distortion shifts atoms by up to 0.01 Å, which is averaged out in the structure that is given.", "Without a U, the gap in r²SCAN of a compound with moments on an open d shell can be several times too narrow."]}, "run_times": {"this_property": ["Our DFT code, r²SCAN single point with density of states, 2 runs (18 atoms, 96 k-points, 768-point k-mesh for the density of states, spin-polarised): 62 s to 2.3 min each on 16 vCPUs.", "Of these, the runs added for the analysis of the shells (methods run: r²SCAN) used 17 vCPU-minutes.", "Of these, the runs added for the analysis of the band edges (methods run: r²SCAN) used 36 vCPU-minutes.", "A calculation may also rest on runs that weren't added for it."]}}